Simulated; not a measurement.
{"formula": "ZnP4", "space_group": "P4_12_12", "property": "point defect", "of": {"defect": "O on P's site", "site": ["P", "8b", 0.0122, 0.8988, 0.1251]}, "method": {"name": "r²SCAN supercell at one k-point, searched from several starting structures in PBEsol, corrected for its size, and set against HSE06's band edges", "program": "VASP 6.6.1, with our DFT code for the band edges and the permittivity, and pydefect 0.10.1 for the correction"}, "notes": ["Charges from +1 to −1 were calculated, in a supercell of 80 atoms whose images lie 10.0 Å apart. There, at one mean-value k-point, away from Γ, VASP relaxed twelve defect structures with PBEsol, and then, with r²SCAN, the best at each charge that the defect held. A relaxation stops, often at its first step in the second functional, once it is predicted to gain under 4 meV more in the first or 8 meV in the second, and that gain is counted. One that runs out of steps may have up to 50 meV left. The size correction (after Kumagai and Oba) uses a static permittivity of 18 to 76 by axis. Of two sites it is on the one that is lowest at a charge of +1, by 1.33 eV in PBEsol. Its other charges were started only there, and on another site its levels may differ.", "O₂ is taken as no richer than at 1000 K and 1 bar, and all else is at 0 K.", "Only the nearest neighbours are listed, so longer bonds may be left out.", "The remaining notes are on the crystal's structure and ground state.", "The gap in r²SCAN is typically 20 to 30% too narrow, by our tests."], "caution": "Some of these results are doubtful; see the notes after them.", "values": {"host_band_gap_eV": 1.55, "stable_charges": [1, -1], "further_charges_may_be_stable": true, "transition_levels": [{"charges": "+1/-1", "above_valence_band_eV": 0.8, "below_conduction_band_eV": 0.75}], "formation_energy_with_fermi_level_at_valence_band_top_eV": {"+1": 0.67, "-1": 2.27}, "formation_energy_with_fermi_level_in_mid_gap_eV": 1.45, "growth_for_these_energies": {"favours_the_defect": "most", "chemical_potentials_from_elements_at_0_K_eV": {"O": -3.16, "P": 0.0}, "in_equilibrium_with": ["the phases into which the crystal would decompose, in its place", "elemental P", "solid ZnP₂ from the Materials Project", "solid ZnP₂O₆ from the Materials Project"]}}, "structure": {"cell": {"a": 5.021, "c": 14.531}, "sites": [["Zn", "4a", 0.1969, 0.1969, 0], ["P", "8b", 0.0122, 0.8988, 0.1251], ["P", "8b", 0.0748, 0.6813, 0.799]], "relaxed_in": "r²SCAN", "starting_structure": "a calculated one from the Materials Project"}, "ground_state": {"method": "r²SCAN", "program": "our DFT code", "energy_above_hull_meV_per_atom": 49, "magnetic_order": "none"}, "notes_on_the_results": {"notes": ["Aligned by the mean electrostatic potential, HSE06's valence-band top lies 0.26 eV below r²SCAN's, and its conduction-band bottom 0.14 eV above r²SCAN's, whose gap is 1.15 eV with the supercell's settings. Unless it is said below, a deep level stays put while those edges move, so its depth changes by that edge's shift.", "The level (+1/−1) is where those two charges cross, but the charge 0 may be stable between them, since not every starting structure settled in the search for a distortion that traps its electron. The charge of −1 may not be stable at all, since the state at a charge of 0 may lie lower.", "At a charge of +1, it has 2 P at 1.68 Å, where P had 2 P at 2.19 Å and 2 Zn at 2.54 Å (of which 2 Zn are now 3.22 to 3.29 Å away), and lies 0.7 Å off the site. At a charge of −1, it has 1 P at 1.57 Å and 1 Zn at 2.05 Å, where P had 2 P at 2.19 Å and 2 Zn at 2.54 Å (of which 1 Zn is now 3.16 Å away and 1 P is now 2.89 Å away), and lies 0.9 Å off the site.", "These energies put the crystal 49 meV per atom above its competing phases of other formulas, so it is taken as level with them, which narrows the chemical potentials' range or fixes them.", "Not every starting structure settled in the search for a distortion that traps an electron at a charge of +1, so a lower state at a charge of 0 may have been missed.", "These further numbers aren't settled. A state at a charge of 0 isn't counted, since a carrier might trap itself more deeply. If it is counted, then by r²SCAN's own states, at +1, 0 and −1, the metastable (+1/0) lies 0.19 eV below the conduction-band bottom. A carrier in a wide orbital is counted from its band edge there, and moves with it from r²SCAN to HSE06. The energy of so spread a hole depends on the cell. At its one k-point, the perfect crystal's highest filled level lies 0.09 eV below the valence-band top."], "on_the_method": {"known_error": "Twenty donors' levels were 0.15 eV from measured ones on average, but the seven deeper than 0.1 eV were 0.4 off and the worst 1.4; formation energies were 0.5 eV off for Schottky and Frenkel pairs, nearly all in halides, and a like calculation of neutral oxygen vacancies was 0.8 eV off."}}, "run_times": {"this_property": ["Our DFT code, r²SCAN single point (20 atoms, 32 k-points): 12 s on 4 vCPUs (AMD EPYC).", "Our DFT code, HSE06 single point with band energies (20 atoms, 50 k-points, bands at 4 k-points): 4.1 min on 16 vCPUs (AMD EPYC).", "Our DFT code, r²SCAN single point with band energies (20 atoms, 50 k-points, bands at 4 k-points): 13 s on 4 vCPUs (AMD EPYC).", "Our DFT code, r²SCAN DFPT Γ-point phonons, permittivity and Born charges with their ground state (20 atoms, 72 k-points, further k-points of its own for the field's response): 92 s on 16 vCPUs (AMD EPYC).", "Our DFT code, r²SCAN DFPT Γ-point phonons with their ground state (20 atoms, 256 k-points): 2.6 min on 16 vCPUs (AMD EPYC).", "pydefect, finite-size charge corrections, 11 runs: 2 to 4 s each on 4 vCPUs (AMD EPYC), summing to 32 s.", "Its runs, timed or not, include those on the perfect crystal, and any on an element, but not those behind its hull of competing phases."]}}